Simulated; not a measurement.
{"formula": "Ba2TiGe2O8", "space_group": "P4bm", "property": "band gap", "method": {"name": "HSE06, without phonons or spin–orbit coupling, but for the values that name the coupling", "program": "dft"}, "notes": ["HSE06's band edges were sought on its k-mesh, at points where the ground state's bands lie at or near their edges, and where its own levels pointed to a narrower gap. So a place that symmetry doesn't fix is usually taken from those bands, and is only rough.", "Coordinates of k are in the reciprocal axes of the conventional cell.", "The remaining notes are on the crystal's structure and ground state.", "A measured crystal that otherwise matches it is reported with a distortion to a lower symmetry, which the calculated one lacks."], "structure": {"cell": {"a": 8.762, "c": 5.365}, "sites": [["Ba", "4c", 0.172, 0.672, 0], ["Ti", "2a", 0, 0, 0.4425], ["Ge", "4c", 0.3681, 0.8681, 0.4784], ["O", "2a", 0, 0, 0.7568], ["O", "2b", 0.5, 0, 0.3414], ["O", "4c", 0.3729, 0.8729, 0.7972], ["O", "8d", 0.0806, 0.1985, 0.3296]], "relaxed_in": "r²SCAN", "starting_structure": "a measured one from the Crystallography Open Database"}, "values": {"band_gap_eV": 5.61, "gap_type": "indirect", "valence_top_at": "near k = (0.25, 0.25, 0)", "conduction_bottom_at": "Γ", "least_direct_gap_eV": 5.67, "least_direct_gap_at": "Γ", "band_gap_with_spin_orbit_eV": 5.62}, "ground_state": {"method": "r²SCAN", "program": "dft", "energy_above_hull_meV_per_atom": 9, "band_gap_eV": 4.5, "magnetic_order": "none"}, "notes_on_the_results": {"notes": ["At their nearest, the two edges' k-points lie 0.25 Å⁻¹ apart.", "The gap with spin–orbit coupling is HSE06's, plus the 0.01 eV that the coupling adds to the gap in r²SCAN on this structure.", "The remaining notes are on the crystal's structure and ground state.", "The crystal's relaxation began in space group Cmm2 with 26 atoms in the primitive cell, and ended within 0.03 Å of the higher symmetry of space group P4bm."], "on_the_method": {"known_error": "In our tests on 35 oxides of early transition metals to which it gave over 4 eV, HSE06's gap was always wider than the measured one, mostly an edge of absorption, by 1.0 eV on average."}}, "run_times": {"this_property": ["HSE06 single point with band energies (26 atoms, 16 k-points, bands at 5 k-points): 52 s on 16 vCPUs (AMD EPYC).", "r²SCAN+SOC single point with band energies (26 atoms, 24 k-points, with a search for the band edges over many further k-points): 96 s on 16 vCPUs (AMD EPYC).", "Together these used 39 vCPU-minutes.", "Of these, the runs added for a study of the band edges with spin–orbit coupling (methods run: r²SCAN+SOC) used 26 vCPU-minutes.", "A calculation may also rest on runs that weren't added for it."]}}